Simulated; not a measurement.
{"formula": "Zr8Ni3Ag", "space_group": "P4/mmm", "property": "relaxed structure and formation energy", "method": {"name": "r²SCAN", "program": "dft", "known_error": "On magnetic metals in our tests, it missed measured formation enthalpies by 0.08 eV per atom and volumes by 2% on average. Its competing phases and elements may have used any of our builds. Put on one zero, their energies agreed within 0.13 meV per atom in nine of ten, but about one magnetic run in fifty ended in another state."}, "notes": ["A learned potential took the relaxation's first steps, and DFT finished it. No distortion of lower symmetry was looked for, except any that an order of spins or orbitals brings, so the crystal may be unstable against one.", "The hull is built from a list of measured and predicted phases of these elements, in the same method. Most of those were relaxed by a learned potential and then loosely by DFT, which in a few left the potential's cell as it was.", "In our tests the cohesive energies of 22 transition metals missed by 0.4 eV per atom on average, and a compound carries its elements' errors in proportion.", "The states at the Fermi level are averaged over about 0.1 eV.", "A label such as Zr1 counts that element's sites, in the structure's order.", "The formation energy is relative to ω-Zr (lower in r²SCAN than its usual form), ferromagnetic fcc Ni and fcc Ag.", "Our list of phases has no other structure of this formula, so none was compared."], "caution": "Some of these results are doubtful; see the notes after them.", "values": {"formation_energy_eV_per_atom": -0.206, "energy_above_hull_meV_per_atom": 47, "cohesive_energy_eV_per_atom": 5.4, "band_gap_eV": 0.0, "states_at_fermi_level_per_eV_per_atom": 0.61, "unenhanced_sommerfeld_coefficient_mJ_per_K2_per_mol_of_atoms": 1.44, "density_g_per_cm3": 7.31, "volume_Å3_per_atom": 19.19, "magnetic_order": "antiferromagnetic", "kind_of_order_is_decided_in_this_method": false, "net_moment_μB_per_formula_unit": 0.0, "dimensions_of_bonding": 3, "is_polar": false, "nearest_neighbours_Å": {"Zr–Ni": 2.78, "Zr–Ag": 3.03}, "neighbours": {"Zr1 and Zr3": "4 Ni at 2.79 to 2.80 Å and 9 Zr at 3.11 to 3.23 Å", "Zr2": "4 Ni at 2.78 Å and 9 Zr (4 at 3.12, 1 at 3.21 and 4 at 3.23 Å)", "Zr4": "4 Ag at 3.03 Å and 8 Zr (4 at 3.12 and 4 at 3.23 Å)", "Ni1 and Ni2": "8 Zr at 2.78 to 2.80 Å and 4 Ni at 3.23 Å", "Ag": "8 Zr at 3.03 Å and 4 Ag at 3.23 Å [cuboctahedron]"}, "lowest_mixture_of_other_formulas": [{"formula": "Zr2Ni", "space_group": "I4/mcm", "share_of_atoms": 0.75, "formation_energy_eV_per_atom": -0.305, "structure_is_from": "the Materials Project"}, {"formula": "Zr2Ag", "space_group": "I4/mmm", "share_of_atoms": 0.25, "formation_energy_eV_per_atom": -0.097, "structure_is_from": "the Materials Project"}], "energy_above_that_mixture_meV_per_atom": 47}, "structure": {"cell": {"a": 3.231, "c": 22.062}, "sites": [["Zr", "2g", 0, 0, 0.1686], ["Zr", "2g", 0, 0, 0.314], ["Zr", "2h", 0.5, 0.5, 0.0727], ["Zr", "2h", 0.5, 0.5, 0.41], ["Ni", "1a", 0, 0, 0], ["Ni", "2h", 0.5, 0.5, 0.2423], ["Ag", "1b", 0, 0, 0.5]], "relaxed_in": "r²SCAN", "before_relaxation": {"source": "a guess, made by putting other elements into another crystal's structure, and relaxing or resizing it with learned potentials", "space_group": "P4/mmm", "cell": {"a": 3.256, "c": 21.757}, "sites": [["Zr", "2g", 0, 0, 0.1682], ["Zr", "2g", 0, 0, 0.3129], ["Zr", "2h", 0.5, 0.5, 0.0724], ["Zr", "2h", 0.5, 0.5, 0.4096], ["Ni", "1a", 0, 0, 0], ["Ni", "2h", 0.5, 0.5, 0.2406], ["Ag", "1b", 0, 0, 0.5]]}}, "notes_on_the_results": {"notes": ["The relaxed crystal is itself among the listed phases, one built by analogy with a form of Zr₈Pd₃Ag.", "The magnetic order is undecided, since the lowest states are too close to rank with confidence. Only some starts reach its moments, and DFT often gives such a metal moments that the real one lacks, so this one's may not be real."]}, "run_times": {"relaxation_and_ground_state": ["The learned potential PET-OMat, first guess at the structure, which DFT may not use (12 atoms): 8 s on 4 vCPUs (AMD EPYC).", "r²SCAN single point, 10 runs (12 atoms): from 14 s (144 k-points, light settings) to 73 s (484 k-points) on 4 vCPUs (Intel Xeon), summing to 5.6 min.", "r²SCAN single point, 7 runs (24 atoms, spin-polarised): from 23 s (128 k-points, light settings) to 80 s (256 k-points) on 16 vCPUs, summing to 4.4 min.", "r²SCAN relaxation, 3 runs (4 steps): from 9 s (12 atoms, 162 k-points) to 2.2 min (24 atoms, 256 k-points, spin-polarised) on 16 vCPUs (AMD EPYC), summing to 2.7 min.", "r²SCAN single point with band energies (24 atoms, 256 k-points, bands at 75 k-points, spin-polarised): 4.2 min on 16 vCPUs (Intel Xeon).", "Together these used 3.4 vCPU-hours."]}}